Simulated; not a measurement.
{"formula": "Fe4Ni5Pd2", "space_group": "C2/m", "property": "magnetocrystalline anisotropy and orbital moments", "method": {"name": "r²SCAN with spin–orbit coupling, in the projected form, by second variation, summed by tetrahedra, without the spins' canting", "program": "dft", "known_error": "On 20 ferromagnetic metals in our tests, given their measured structures and orders, it had the measured easy direction for 16 and the anisotropy constant within a factor of two for 10, but another order can reverse its sign. r²SCAN has no unique form for spins that can tilt. On 60 random magnets with small cells, in the DFT code but with smearing, older PAW data and coarser k-meshes, the spin–orbit part in its multicollinear form, which we trust less, differed from the projected form's by a median of 21%, and had the other sign for 6."}, "notes": ["The anisotropy field is 2K/M, the magnetic hardness is √(K/μ₀M²), and the bound on the energy product is for a coercivity as large as that field.", "The anisotropy is for 0 K, and includes the dipolar energy. We haven't tested the orbital moments against measurements.", "An element's sites are numbered as they come in the structure.", "The remaining notes are on the crystal's structure and ground state.", "r²SCAN puts the magnetic metals Cr, Fe and Co too low in energy beside many of their compounds, so one that has been made can seem unstable, most of all where that element is among its competing phases.", "r²SCAN can give a metal moments that are too large, or that the real one lacks, and can choose the wrong order."], "values": {"anisotropy_constant_MJ_per_m3": 0.36, "anisotropy_energy_meV_per_magnetic_atom": 0.033, "easy_axis": "[0.10 0 1]", "hard_axis": "[1 0 −0.63]", "direction_is_clear_of_the_k_point_error": true, "anisotropy_field_T": 0.64, "magnetic_hardness_parameter": 0.47, "bound_on_the_energy_product_kJ_per_m3": 406, "spin_magnetisation_T": 1.44, "orbital_moments_μB": {"spins along [0.10 0 1]": {"Fe1": 0.06, "Fe2": 0.047, "Ni1": 0.06, "Ni2": 0.062, "Ni3": 0.058, "Pd": 0.024}, "spins along b": {"Fe1": 0.057, "Fe2": 0.051, "Ni1": 0.053, "Ni2": 0.05, "Ni3": 0.054, "Pd": 0.023}}}, "structure": {"cell": {"a": 13.76, "b": 4.171, "c": 4.628, "beta": 94.72}, "sites": [["Fe", "4i", 0.191, 0, 0.0871], ["Fe", "4i", 0.4585, 0, 0.7214], ["Ni", "2a", 0, 0, 0], ["Ni", "4i", 0.2867, 0, 0.6167], ["Ni", "4i", 0.3681, 0, 0.1327], ["Pd", "4i", 0.1003, 0, 0.5473]], "relaxed_in": "r²SCAN", "starting_structure": "a calculated one from the Alexandria database"}, "ground_state": {"method": "r²SCAN", "program": "dft", "energy_above_hull_meV_per_atom": 102, "magnetic_order": "ferromagnetic"}, "notes_on_the_results": {"notes": ["Spin–orbit coupling is added to the collinear state by second variation. In r²SCAN the spin moments within atomic spheres are Fe1 3.20, Fe2 3.08, Ni1 0.83, Ni2 0.77, Ni3 0.84, Pd 0.25 μB. The magnetic atoms are taken to be those of Fe1, Fe2, Ni1, Ni2 and Ni3.", "The easiest direction is [0.10 0 1]. Spins along b cost 0.0334 meV per magnetic atom more, and along [1 0 −0.63], the hardest, 0.0711. The barrier between the first two is K = 0.363 MJ/m³, to within about 0.040 from the k-points and how they are summed.", "In meV per magnetic atom, the energy along b less that along [0.10 0 1] is made of +0.0309 from spin–orbit coupling in second variation with smearing, +0.0041 from removing the smearing and −0.0016 from the dipolar fields between the atoms (without a sample's shape). Half the change in each element's spin–orbit energy is Fe +0.0009, Ni +0.0255, Pd +0.0046. That splits what two elements cause together equally between them, and would add up to the first part if second order were exact.", "Orbital moments are means over a site's atoms, projected on orthogonalised (Löwdin) atomic orbitals, in second variation, and positive where parallel to the atom's spin.", "The dipolar part is summed over the spin density of the run without spin–orbit coupling. It leaves out each atom's field on itself, taking an atom to be all the points that lie nearest to it. With touching spheres as the atoms, it would be −0.0018 meV per magnetic atom, in place of −0.0016.", "In its projected form, r²SCAN sees the spin density only along the direction that is being tested, so a tilt of the spins away from that direction has no exchange field. Symmetry lets the spins cant when they lie along some of these directions. The projected form leaves out the energy of that canting, which can exceed the whole anisotropy, and reverse its sign.", "The finest k-mesh has 2,304 points. The directions' energies are summed on it by tetrahedra, which have no smearing but converge more slowly with the k-mesh. The density, the spin and orbital moments and the elements' shares have a Gaussian smearing of 0.1 eV. The PAW data and the cutoff, of 561 eV, are the defaults of the DFT code."]}, "run_times": {"this_property": ["r²SCAN single point (11 atoms, 288 k-points, spin-polarised): 70 s on 8 vCPUs (Intel Xeon).", "NumPy and SciPy, dipolar sum over the spin density: 8 s on 8 vCPUs (Intel Xeon).", "r²SCAN single point with force-theorem magnetic anisotropy, continued from the converged state (11 atoms, 288 k-points, 2,304-point k-mesh for the non-self-consistent bands, spin-polarised): 11 min on 8 vCPUs (Intel Xeon).", "Together these used 99 vCPU-minutes."]}}